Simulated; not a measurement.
{"formula": "Pd2Pt3Ga2", "space_group": "C2/m", "property": "plasma frequency and Fermi velocity", "method": {"name": "r²SCAN", "program": "The DFT code and BoltzTraP2 26.3.1", "known_error": "In our tests on 28 metals, its plasma frequencies missed the measured ones by 13% in the median and were mostly too high, most of all in the magnets Fe and FeSn, at 1.7 and 2.6 times the measured."}, "notes": ["BoltzTraP2 interpolated the bands from 1573 irreducible k-points. The sums over the Fermi surface are at 300 K, without spin–orbit coupling. The plasma frequency is Drude's, unscreened. All electrons are taken to have one mean free path λ, which isn't calculated. Correlations that make electrons heavier are left out."], "structure": {"cell": {"a": 8.605, "b": 3.891, "c": 6.668, "beta": 107.46}, "sites": [["Pd", "4i", 0.3764, 0, 0.2253], ["Pt", "2a", 0, 0, 0], ["Pt", "4i", 0.1262, 0, 0.4305], ["Ga", "4i", 0.321, 0, 0.8042]], "relaxed_in": "r²SCAN", "starting_structure": "a calculated one from the Alexandria database"}, "values": {"plasma_frequency_eV": 4.82, "rms_fermi_velocity_1e5_m_per_s": 5.52, "resistivity_times_mean_free_path_1e-16_ohm_m2": 12.8, "lowest_plasma_frequency_eV": 4.42, "highest_plasma_frequency_eV": 5.12, "resistivity_times_mean_free_path_along_best_axis_1e-16_ohm_m2": 11.7, "resistivity_times_mean_free_path_along_worst_axis_1e-16_ohm_m2": 14.3}, "ground_state": {"method": "r²SCAN", "program": "dft", "energy_above_hull_meV_per_atom": 80, "magnetic_order": "none"}, "notes_on_the_results": {"notes": ["The plasma frequency is 5.12 eV at 11° from the normal to the bc plane, 4.89 at 11° from c and 4.42 along b, with a root mean square of 4.82. On their own k-mesh, these sums have 0.44 states per eV and atom at the Fermi level.", "The resistivity times λ is 11.7 × 10⁻¹⁶ Ω m² at 19° from the normal to the bc plane, 12.5 at 19° from c and 14.3 along b, with a harmonic mean of 12.8."]}, "run_times": {"this_property": ["r²SCAN single point with band energies, 5 runs (7 atoms, 400 k-points): from 9 s (bands at 199 k-points) to 13 s (bands at 1,573 k-points) on 16 vCPUs (AMD EPYC), summing to 55 s.", "BoltzTraP2, band interpolation and Boltzmann transport, 3 runs (7 atoms, 4 bands): from 10 s (199 irreducible k-points) to 21 s (1,573 irreducible k-points) on 4 vCPUs (AMD EPYC), summing to 42 s.", "Together these used 17 vCPU-minutes."]}}